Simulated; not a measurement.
{"formula": "GdIr2B2", "space_group": "Fddd", "property": "relaxed structure and formation energy", "method": {"name": "r²SCAN", "program": "dft", "known_error": "On alloys and other crystals with few anions or none in our tests, it missed measured formation enthalpies by 0.05 eV per atom and volumes by 1.5% on average. Its competing phases and elements may have used one too. Put on one zero, their energies agreed within 0.13 meV per atom in nine of ten, but about one magnetic run in fifty ended in another state."}, "notes": ["A learned potential took the relaxation's first steps, and DFT finished it. No distortion of lower symmetry was looked for, except any that an order of spins or orbitals brings, so the crystal may be unstable against one.", "The values with spin–orbit coupling rest on a further run, with no atom moved and the spins started along c. All the others leave it out.", "The hull is built from a list of measured and predicted phases of these elements, in the same method. Most of those were relaxed by a learned potential and then loosely by DFT, which in a few left the potential's cell as it was.", "In our tests the cohesive energies of 22 transition metals missed by 0.4 eV per atom on average, and a compound carries its elements' errors in proportion.", "The states at the Fermi level are averaged over about 0.1 eV.", "The formation energy is relative to ferromagnetic hcp Gd, fcc Ir and α-rhombohedral B.", "r²SCAN can choose the wrong magnetic order in a metal."], "structure": {"origin_choice": 2, "cell": {"a": 5.892, "b": 9.313, "c": 10.707}, "sites": [["Gd", "8a", 0.125, 0.125, 0.125], ["Ir", "16g", 0.125, 0.125, 0.4964], ["B", "16f", 0.125, 0.4449, 0.125]], "relaxed_in": "r²SCAN", "before_relaxation": {"source": "a measured one from the Crystallography Open Database", "space_group": "Fddd", "origin_choice": 2, "cell": {"a": 5.83, "b": 9.275, "c": 10.772}, "sites": [["Gd", "8a", 0.125, 0.125, 0.125], ["Ir", "16g", 0.125, 0.125, 0.4971], ["B", "16f", 0.125, 0.444, 0.125]]}}, "values": {"formation_energy_eV_per_atom": -0.822, "energy_above_hull_meV_per_atom": 0, "cohesive_energy_eV_per_atom": 6.95, "band_gap_eV": 0.0, "states_at_fermi_level_per_eV_per_atom": 0.44, "unenhanced_sommerfeld_coefficient_mJ_per_K2_per_mol_of_atoms": 1.05, "density_g_per_cm3": 12.74, "volume_Å3_per_atom": 14.69, "magnetic_order": "ferromagnetic", "kind_of_order_is_decided_in_this_method": true, "net_moment_μB_per_formula_unit": 7.33, "formation_energy_with_spin_orbit_eV_per_atom": -0.813, "band_gap_with_spin_orbit_eV": 0.0, "states_at_fermi_level_with_spin_orbit_per_eV_per_atom": 0.45, "dimensions_of_bonding": 3, "is_polar": false, "nearest_neighbours_Å": {"Ir–B": 2.07, "Gd–B": 2.98}, "neighbours": {"Gd": "10 B (2 at 2.98, 4 at 3.12 and 4 at 3.39 Å) and 8 Ir (4 at 3.05 and 4 at 3.25 Å)", "Ir": "4 B (2 at 2.07 and 2 at 2.17 Å), 3 Ir (1 at 2.75 and 2 at 2.76 Å) and 4 Gd (2 at 3.05 and 2 at 3.25 Å)", "B": "4 Ir (2 at 2.07 and 2 at 2.17 Å) and 5 Gd (1 at 2.98, 2 at 3.12 and 2 at 3.39 Å)"}, "shortest_distances_of_other_pairs_Å": {"Gd–Gd": 3.84}, "lowest_mixture_of_other_formulas": [{"formula": "Gd2Ir5B4", "space_group": "Fmmm", "share_of_atoms": 0.85, "formation_energy_eV_per_atom": -0.805, "structure_is_from": "OQMD"}, {"formula": "GdB4", "space_group": "P4/mbm", "share_of_atoms": 0.114, "formation_energy_eV_per_atom": -0.646, "structure_is_from": "the Materials Project"}, {"formula": "Gd5Ir3", "space_group": "P4/ncc", "share_of_atoms": 0.036, "formation_energy_eV_per_atom": -0.761, "structure_is_by_analogy": true}], "energy_above_that_mixture_meV_per_atom": -36}, "measured": ["Measured at an unlisted temperature: a = 5.830 Å, b = 9.275 Å and c = 10.772 Å (Jung, Journal of the Less Common Metals, 1991; COD 1510703). The relaxed volume is 0.9% larger. In the measured cell, the relaxed fractional coordinates put every atom within 0.01 Å of its measured place.", "Measured: volume 14.56 Å³/atom (diffraction)."], "notes_on_the_results": {"notes": ["Learned potentials relaxed some other structures of this formula and put them higher, and DFT didn't calculate them. The nearest is in space group I4/mmm, and is estimated to lie about 90 meV per atom higher.", "The relaxed crystal is itself among the listed phases, and the Materials Project or the COD lists a sample in its space group."]}, "run_times": {"relaxation_and_ground_state": ["r²SCAN single point, 3 runs (10 atoms, spin-polarised): from 11 s (72 k-points) to 31 s (7×7×7 k-mesh, light settings) on 4 vCPUs (AMD EPYC), summing to 65 s.", "r²SCAN single point, 9 runs (spin-polarised): from 11 s (10 atoms, 360 k-points, light settings) to 35 s (20 atoms, 336 k-points) on 16 vCPUs (AMD EPYC), summing to 3.4 min.", "r²SCAN relaxation, 4 runs (spin-polarised): from 19 s (10 atoms, 256 k-points, 6 steps) to 37 s (20 atoms, 144 k-points, 6 steps) on 16 vCPUs (AMD EPYC), summing to 1.8 min.", "r²SCAN single point with band energies (10 atoms, 672 k-points, bands at 258 k-points, spin-polarised): 38 s on 16 vCPUs (AMD EPYC).", "r²SCAN single point with density of states (10 atoms, 135 k-points, 1,080-point k-mesh for the density of states, spin-polarised): 14 s on 16 vCPUs (AMD EPYC).", "r²SCAN+SOC single point with density of states (10 atoms, 135 k-points, 1,080-point k-mesh for the density of states): 3.1 min on 16 vCPUs (AMD EPYC).", "Together these used 2.5 vCPU-hours."]}}